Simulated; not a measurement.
{"formula": "BaBiO3", "space_group": "C2/m", "property": "vacancy", "of": {"defect": "Bi vacancy", "site": ["Bi", "2a", 0, 0, 0], "charge": 0}, "method": {"name": "r²SCAN supercell, relaxed in a fixed cell", "program": "dft", "known_error": "In 25 pure metals the vacancy's energy was 0.3 eV from the measured one on average and up to 1.1 eV off, and five vacancies other than O's in compounds with a gap were 0.2 to 1.1 eV too low; no alloy or metallic compound was checked, and of magnetic compounds only two oxides, whose O vacancies were 0.3 and 0.9 eV too high."}, "notes": ["It is in a supercell of 60 atoms that repeats every 10.6 Å.", "In the compound the chemical potential of Bi is at most its element's, and wherever it is lower, the vacancy costs less by as much.", "Only the neutral defect was calculated, though in a crystal with a gap a charged one may cost less.", "An element's sites are numbered in the order in which the structure lists them.", "The values leave out spin–orbit coupling."], "caution": "The crystal's structure or ground state is in some doubt; see the notes after the results.", "values": {"formation_energy_with_its_atom_put_in_its_element_eV": 3.76, "the_same_with_no_atom_moved_eV": 5.86, "element_as": "rhombohedral Bi (space group R-3m)", "change_of_net_moment_muB": null}, "structure": {"cell": {"a": 10.641, "b": 6.15, "c": 6.207, "beta": 125.33}, "sites": [["Ba", "4i", 0.2489, 0, 0.7425], ["Bi", "2a", 0, 0, 0], ["Bi", "2d", 0, 0.5, 0.5], ["O", "4i", 0.2606, 0, 0.1886], ["O", "8j", 0.0396, 0.2577, 0.3011]], "relaxed_in": "r²SCAN", "starting_structure": "a measured one from the Crystallography Open Database"}, "ground_state": {"method": "r²SCAN", "program": "dft", "energy_above_hull_meV_per_atom": 0, "magnetic_order": "none"}, "notes_on_the_results": {"notes": ["Of the sites that DFT relaxed, the cheapest is Bi1. In the unrelaxed cell, electrons or holes crowd the bands, for which our own rough estimate has taken 1.02 eV off. Without such corrections, relaxing gains 3.11 eV.", "Relaxing moves the nearest atoms: 6 O by 0.09 Å outwards on average.", "It has no moment in this cell, where both spins share an odd number of electrons equally, though a lone vacancy would have at least one unpaired. The crystal's gap in r²SCAN is 0.29 eV, and the vacancy leaves 1.0 empty states in it, about 0.1 eV above the valence band (from −0.3 to 0.5 eV in this cell).", "One Ba lies 7.2 Å away, about as far as the supercell reaches, yet its bond to one O, which is 5.1 Å from the defect, goes from 3.11 to 3.00 Å. So the distortion may be that of the defect and its copies together, and a lone one's may differ. A learned potential (PET-OMat) gave DFT its first guess, and found no other low minimum by pushing the atoms around this vacancy. From the undistorted crystal, DFT reached the same energy. Four further starting structures for DFT, on one of the sites, had a new bond between two of the vacancy's anions. Those gave no clearly lower form. Also relaxed: Bi1 from a starting structure with bonded anions, 1.60 eV higher (its largest move is O's 1.55 Å and its shortest new contact is O–O at 1.43 Å); Bi1 from a starting structure with bonded anions, 1.70 eV higher (its largest move is O's 1.45 Å, its shortest new contact is O–O at 1.43 Å and its highest filled level lies about 0.1 eV above the valence band); Bi1 from a starting structure with bonded anions, 1.74 eV higher (its largest move is O's 0.87 Å and its shortest new contact is O–O at 1.48 Å); Bi1 from a starting structure with bonded anions, 1.79 eV higher. A further site was relaxed only with that potential, which puts Bi2 higher, though it can misrank them.", "The remaining notes are on the crystal's structure and ground state.", "In r²SCAN, a gap as narrow as this crystal's is often half the real one, or less."]}, "run_times": {"this_property": ["The learned potential PET-OMat, relaxations of a supercell with a vacancy (59 atoms, 2 defect positions): 55 s on 16 vCPUs (Intel Xeon).", "r²SCAN relaxation in a fixed cell, 8 runs (12 k-points): from 31 s (60 atoms, 7 steps) to 2.0 min (59 atoms, 16 steps) on 16 vCPUs (AMD EPYC), summing to 9.0 min.", "r²SCAN single point, 14 runs (59 atoms): from 18 s (12 k-points) to 83 s (12 k-points, spin-polarised) on 16 vCPUs (AMD EPYC), summing to 10 min.", "r²SCAN single point, 2 runs (10 atoms): 8 s (72 k-points) and 32 s (6×6×6 k-mesh) on 4 vCPUs.", "Together these used 5.4 vCPU-hours.", "Its runs, timed or not, include those on the perfect crystal, but not any shared ones behind its element's energy."]}}